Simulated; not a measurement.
{"material": "amorphous Si₇₀C₁₃H₁₂N₅ at 2.350 g/cm³", "family": "covalent amorphous films", "design": {"base": "Si", "second": "C", "second_percent": 13, "third": "H", "third_percent": 12, "fourth": "N", "fourth_percent": 5, "packing": 99}, "nominal_atomic_percent": {"C": 13.0, "H": 12.0, "N": 5.0, "Si": 70.0}, "method": "One cell of this glass, which learned potentials quenched from the melt and DFT then relaxed. One cell's values scatter about the glass's. Springs hindered gas molecules from forming while it was hot, and where there is Si they also hinder any O from bonding to C or H. The density is an input. So fast a quench leaves far more dangling bonds than a real film has, and the composition may really crystallise or unmix. VASP then calculated the cells in r²SCAN+rVV10 at one k-point, without spin. A cell counts as relaxed if no force is over 0.15 eV/Å. A learned potential proposes how the ions follow a strain or a field, and directions in which it slides are pinned. That can leave one cell's modulus a fifth too high. The moduli are Voigt's averages, an upper bound. Neighbours are counted within 0.4 Å of the sum of their covalent radii but not across four-membered rings, and their means are over the atoms other than hydrogen. The mean bond length averages each kind of bond's median, and leaves out bonds to hydrogen. The formation energy is from the elements' crystals and molecules, whose runs had their own cutoff and k-meshes, with no correction. The electrons' responses are plain r²SCAN's. The spectrum is of independent electrons on a finer mesh, with the empty bands raised by HSE06's shift. The index is at 633 nm, from ε∞ in a finite field, with that spectrum's dispersion. A defect's absorption can pull a cell's index below √ε∞.", "check_against_measurements": {"summary": "Against measurements on deposited films, at their measured densities, this method's mean error, and its root-mean-square error in a change, were: Young's modulus 15% high and 31% (9 cases, and 4 with no value); index 31% high and 76% (10 cases, and 7 with no value); dielectric constant κ 4% low and 23% (13 cases, and 1 with no value). Over amorphous materials of all sorts, they were 1% high and 2% for 50 bond lengths, and 1% high and 13% for 53 coordination numbers. The index did no better than predicting no change. No formation energy or thermal conductivity was compared.", "properties": {"Young's modulus": {"bar": "missed, with an error in a change of 31%, against a bar of 22% and 143% for predicting no change", "least_change_taken_as_resolved": "37%"}, "dielectric constant κ": {"bar": "missed, with an error in a change of 23%, against a bar of 15% and 40% for predicting no change", "least_change_taken_as_resolved": "27%"}, "mean bond length": {"bar": "missed, with an error in a change of 2.7% among films, against a bar of 2% and 22% for predicting no change", "least_change_taken_as_resolved": "4%"}, "mean coordination number": {"bar": "missed, with an error in a change of 13% (15% among films), against a bar of 10% and 69% for predicting no change", "least_change_taken_as_resolved": "17%"}}, "failed": {"refractive index": "an error in a change of 76%, against a bar of 3.5% and 18% for predicting no change"}}, "atoms_in_the_cell": {"C": 14, "H": 13, "N": 5, "Si": 75}, "density_g_per_cm3": 2.35, "youngs_modulus_gpa": 122.662, "mean_coordination": 3.915, "mean_bond_length_angstrom": 2.179, "formation_energy_ev_per_atom": 0.123, "pressure_gpa": -1.729, "static_dielectric_constant": 16.362, "refractive_index": 3.618, "bulk_modulus_gpa": 77.438, "shear_modulus_gpa": 49.62, "electronic_dielectric_constant": 12.865, "hse06_gap_between_levels_at_gamma_ev": 0.739, "failures": [], "structure_from_the_learned_potential": {"cubic_cell_side_angstrom": 11.855, "positions_angstrom": {"C": [[5.39, 9.566, 6.089], [7.272, 8.321, 1.059], [11.733, 7.892, 4.171], [0.05, 2.03, 5.688], [9.573, 1.11, 3.799], [7.213, 8.157, 4.01], [9.523, 8.985, 5.901], [7.381, 11.432, 1.673], [7.545, 11.153, 4.952], [7.658, 9.94, 8.037], [9.528, 9.829, 2.955], [5.079, 10.037, 2.973], [9.645, 0.28, 6.923], [11.642, 10.933, 4.919]], "H": [[0.688, 5.666, 9.457], [9.912, 7.328, 8.12], [3.545, 3.542, 3.392], [3.139, 6.684, 7.855], [1.575, 5.074, 4.582], [1.476, 3.567, 3.707], [8.927, 3.945, 1.611], [6.024, 2.206, 10.401], [3.197, 8.646, 4.8], [11.205, 5.238, 3.451], [1.686, 8.107, 6.256], [9.941, 6.334, 9.667], [1.085, 4.482, 1.417]], "N": [[5.174, 9.953, 0.004], [9.62, 6.98, 2.286], [5.241, 8.166, 8.567], [7.33, 7.225, 6.785], [9.32, 6.212, 4.958]], "Si": [[2.741, 0.62, 4.076], [3.563, 8.247, 8.162], [6.946, 1.04, 5.579], [2.404, 11.664, 0.833], [10.951, 1.772, 2.673], [2.797, 3.628, 10.611], [10.509, 6.519, 3.7], [6.623, 3.006, 2.698], [3.396, 11.647, 9.154], [1.161, 1.156, 6.991], [9.036, 4.57, 5.628], [10.624, 9.432, 4.456], [10.762, 10.767, 9.852], [3.914, 4.551, 0.656], [2.886, 1.307, 10.957], [8.328, 7.608, 5.421], [6.644, 11.415, 8.574], [6.269, 9.804, 4.485], [6.166, 4.95, 8.929], [3.423, 1.731, 7.649], [4.91, 11.212, 6.932], [4.408, 6.644, 11.627], [7.662, 4.353, 10.613], [1.065, 10.898, 3.536], [1.871, 9.619, 11.596], [10.622, 0.651, 5.337], [3.498, 9.321, 6.127], [9.615, 1.506, 11.34], [6.432, 8.634, 7.386], [10.406, 10.23, 1.317], [1.167, 5.175, 6.008], [0.456, 7.349, 5.874], [0.601, 4.354, 10.177], [3.902, 8.514, 2.801], [11.026, 0.618, 8.257], [5.81, 7.102, 9.839], [9.076, 6.264, 10.87], [11.233, 3.659, 6.455], [4.492, 1.351, 5.575], [6.088, 0.99, 1.663], [1.216, 10.79, 6.241], [10.66, 8.204, 7.201], [11.737, 4.661, 0.545], [0.944, 2.231, 4.03], [0.145, 0.08, 1.508], [1.223, 8.581, 2.969], [5.249, 1.397, 11.39], [10.536, 6.651, 0.795], [3.328, 5.268, 6.944], [0.15, 9.8, 8.156], [6.342, 4.388, 0.763], [7.676, 8.099, 11.028], [8.442, 8.291, 2.519], [4.052, 3.821, 8.63], [5.67, 7.01, 3.591], [5.152, 5.357, 5.328], [8.12, 1.238, 7.689], [11.01, 3.055, 8.742], [5.295, 11.117, 10.525], [8.645, 10.528, 6.504], [11.799, 0.66, 10.97], [8.846, 2.676, 9.475], [8.513, 11.4, 3.319], [8.311, 2.544, 4.277], [4.198, 11.673, 2.461], [10.072, 3.154, 1.079], [7.033, 5.469, 6.81], [8.485, 9.998, 9.86], [0.129, 8.539, 0.839], [6.199, 6.701, 1.317], [4.799, 3.35, 4.168], [6.249, 9.909, 1.41], [3.883, 8.771, 0.416], [2.119, 9.654, 9.322], [8.603, 11.376, 0.195]]}}, "structure_relaxed_by_dft": {"cubic_cell_side_angstrom": 11.855, "positions_angstrom": {"C": [[5.434, 9.526, 6.078], [7.275, 8.324, 1.057], [11.737, 7.87, 4.153], [0.076, 2.024, 5.68], [9.575, 1.109, 3.8], [7.233, 8.159, 3.994], [9.539, 8.959, 5.891], [7.389, 11.428, 1.695], [7.582, 11.148, 4.965], [7.687, 9.91, 8.029], [9.55, 9.832, 2.935], [5.088, 10.055, 2.99], [9.679, 0.276, 6.969], [11.647, 10.921, 4.911]], "H": [[0.643, 5.733, 9.484], [9.916, 7.206, 8.045], [3.552, 3.449, 3.45], [3.115, 6.729, 7.868], [1.621, 5.089, 4.582], [1.482, 3.583, 3.713], [8.94, 4.001, 1.66], [6.042, 2.259, 10.409], [3.229, 8.697, 4.793], [11.213, 5.204, 3.431], [1.705, 8.098, 6.215], [9.891, 6.337, 9.615], [1.06, 4.423, 1.42]], "N": [[5.164, 9.977, 0.013], [9.633, 6.973, 2.263], [5.243, 8.162, 8.545], [7.356, 7.197, 6.785], [9.324, 6.194, 4.938]], "Si": [[2.723, 0.63, 4.047], [3.578, 8.294, 8.121], [6.969, 1.026, 5.594], [2.385, 11.681, 0.82], [10.944, 1.783, 2.659], [2.765, 3.682, 10.651], [10.518, 6.494, 3.678], [6.619, 2.995, 2.703], [3.36, 11.705, 9.261], [1.156, 1.128, 6.996], [9.057, 4.557, 5.615], [10.634, 9.411, 4.44], [10.76, 10.71, 9.866], [3.842, 4.618, 0.726], [2.948, 1.382, 11.025], [8.337, 7.596, 5.408], [6.641, 11.373, 8.553], [6.304, 9.798, 4.484], [6.169, 4.962, 8.949], [3.407, 1.729, 7.703], [4.942, 11.171, 6.872], [4.431, 6.679, 11.652], [7.644, 4.356, 10.65], [1.045, 10.884, 3.499], [1.852, 9.632, 11.587], [10.631, 0.647, 5.341], [3.468, 9.418, 6.106], [9.541, 1.522, 11.354], [6.461, 8.604, 7.372], [10.421, 10.24, 1.284], [1.17, 5.17, 6.001], [0.475, 7.347, 5.855], [0.567, 4.394, 10.166], [3.89, 8.535, 2.817], [11.089, 0.668, 8.305], [5.805, 7.113, 9.847], [9.067, 6.252, 10.846], [11.239, 3.657, 6.45], [4.433, 1.32, 5.616], [6.089, 0.98, 1.666], [1.199, 10.744, 6.247], [10.658, 8.157, 7.195], [11.725, 4.652, 0.544], [0.939, 2.247, 4.004], [0.137, 0.097, 1.479], [1.237, 8.556, 2.943], [5.301, 1.402, 11.385], [10.541, 6.642, 0.764], [3.319, 5.272, 6.941], [0.151, 9.74, 8.174], [6.305, 4.405, 0.794], [7.662, 8.093, 11.025], [8.462, 8.293, 2.501], [4.029, 3.866, 8.661], [5.655, 7.031, 3.609], [5.165, 5.363, 5.332], [8.113, 1.211, 7.702], [10.987, 3.086, 8.75], [5.325, 11.119, 10.515], [8.683, 10.507, 6.509], [11.717, 0.712, 10.876], [8.816, 2.695, 9.474], [8.531, 11.391, 3.322], [8.302, 2.534, 4.271], [4.184, 11.676, 2.446], [10.04, 3.172, 1.082], [7.042, 5.447, 6.818], [8.498, 9.961, 9.855], [0.113, 8.536, 0.813], [6.202, 6.704, 1.337], [4.823, 3.325, 4.219], [6.244, 9.914, 1.421], [3.861, 8.788, 0.434], [2.125, 9.646, 9.324], [8.566, 11.373, 0.163]]}}, "run_times": ["melt and quenches on learned NEPs in LAMMPS, and an anneal on PET-MAD-S 1.6, 6 runs (107 to 112 atoms): 2,361 to 6,845 s each on 4 vCPUs (AMD EPYC, Intel Xeon).", "r²SCAN+rVV10 relaxation in VASP, 6 runs (107 to 112 atoms): 391 to 714 s each on 16 vCPUs (AMD EPYC, Intel Xeon).", "r²SCAN response to a field in VASP, 4 runs (107 atoms): 879 to 3,147 s each on 16 vCPUs (AMD EPYC, Intel Xeon).", "r²SCAN+rVV10 force constants in VASP, 4 runs (107 atoms): 812 to 1,163 s each on 16 vCPUs (AMD EPYC).", "r²SCAN+rVV10 elastic constants in VASP, 6 runs (107 to 112 atoms): 846 to 1,286 s each on 16 vCPUs (AMD EPYC, Intel Xeon).", "HSE06 levels in VASP, 4 runs (107 atoms): 126 to 250 s each on 16 vCPUs (AMD EPYC, Intel Xeon).", "r²SCAN optical spectrum in VASP, 4 runs (107 atoms): 522 to 791 s each on 16 vCPUs (AMD EPYC, Intel Xeon)."]}